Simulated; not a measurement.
{"formula": "MnCoP", "space_group": "Pnma", "property": "dilute substitutional solute", "of": {"solute": "Sn"}, "method": {"name": "r²SCAN supercell, relaxed in a fixed cell and corrected for its strain", "program": "dft", "known_error": "In pure non-magnetic metals, plain r²SCAN missed 22 measured heats of solution by 0.13 eV on average and up to 0.5, 32 changes of volume by 0.6 Å³ and up to 3.8, with transition metals' the worst, and 18 bindings with a vacancy by 0.07 eV and up to 0.2, and all three heats at saturation were 0.3 to 0.7 eV too high; no compound was checked; no magnet was checked in this functional."}, "notes": ["One atom of Sn took the place of one of P or Mn or Co in a ferromagnetic supercell of 72 atoms that repeats every 9.5 Å, and the atoms were relaxed in the fixed cell. Each of three unlike sites was calculated.", "The remaining notes are on the crystal's structure and ground state.", "r²SCAN can give a metal moments that are too large, or that the real one lacks, and can choose the wrong order.", "r²SCAN's large moments on Mn made several metals' volumes over 5% too large in our tests."], "structure": {"cell": {"a": 5.926, "b": 3.45, "c": 6.631}, "sites": [["Mn", "4c", 0.0263, 0.25, 0.1683], ["Co", "4c", 0.1413, 0.25, 0.5659], ["P", "4c", 0.269, 0.25, 0.8748]], "relaxed_in": "r²SCAN", "starting_structure": "a measured one from the Crystallography Open Database"}, "values": {"replaces": "P", "heat_of_solution_from_its_element_eV": 1.79, "chemical_potential_of_the_replaced_atom_for_that_heat_from_its_element_eV": -1.55, "heat_of_solution_at_saturation_eV": 1.81, "change_of_volume_Å3_per_solute_atom": 14.4}, "ground_state": {"method": "r²SCAN", "program": "dft", "energy_above_hull_meV_per_atom": 0, "magnetic_order": "ferromagnetic"}, "notes_on_the_results": {"notes": ["Its heat of solution on P is 1.79 eV, counted from grey Sn (space group Fd-3m). That is for the growth of the host that favours the solute most, with a chemical potential, counted from the element at 0 K, of −1.55 eV for P, in equilibrium with solid MnCo₂ from our own calculations and solid Mn₂Co from our own calculations. The heat would be 3.15 eV on Mn and 4.67 eV on Co, in the growth that favours each. So those differences needn't be site preferences. The Sn prefers the site of P to that of Mn by 1.97 eV where the host is grown poorest in P, the site of P to that of Mn by 0.47 eV where it is poorest in Mn, and the site of P to that of Mn by 0.75 eV where it is poorest in Co. At saturation the heat on P is 1.81 eV, with chemical potentials, counted from the elements at 0 K, of 0.00 eV for Sn and −1.52 eV for P, in equilibrium with elemental Sn, solid Mn₂Co from our own calculations and solid Co₂MnSn from the Materials Project. That heat depends on how stable solid Mn₂Co really is, for which only a predicted structure was used. The higher the heat at saturation, the less dissolves. r²SCAN puts grey tin about 0.1 eV too low beside the metal, which raises a heat that is counted from it.", "With the Sn on P, relaxing moves the nearest atoms: 4 Co by 0.18 Å outwards on average; 5 Mn by 0.13 Å outwards on average. The Sn ends 0.05 Å off the site, and as nearest neighbours has 4 Co at 2.38 to 2.45 Å and 5 Mn at 2.57 to 2.64 Å. By the cell's stress and the host's bulk modulus, each atom of Sn would swell the crystal by 14.4 Å³, or 127% of a mean atom's volume. For the fixed cell's strain, 0.09 eV has been taken off its energy there. For a large misfit, larger cells changed the heats by up to 0.2 eV in our three tests, and may change them by more. The Sn has next to no moment. It changes the crystal's net moment by +0.87 μB.", "On Mn the Sn would change the volume by +10.9 Å³, and has 5 P at 2.60 to 2.67 Å, 6 Co at 2.65 to 2.74 Å and 2 Mn at 2.85 Å. On Co it would change the volume by +19.4 Å³, and has 4 P at 2.44 to 2.57 Å, 2 Co at 2.55 Å and 6 Mn at 2.74 to 2.83 Å.", "No site between the atoms was calculated. Each cell was relaxed again after the Sn had been pushed 0.3 Å off its place, so that no symmetry could hold it. That gained no more than 0.02 eV. A lower form may still have been missed. Zero-point motion and the entropy of vibrations are left out."]}, "run_times": {"this_property": ["Choice of a supercell: 2 s on 16 vCPUs (AMD EPYC).", "r²SCAN single point, 6 runs (spin-polarised): from 78 s (12 atoms, 1,152 k-points) to 12 min (72 atoms, 192 k-points) on 16 vCPUs (AMD EPYC), summing to 38 min.", "r²SCAN relaxation in a fixed cell, 9 runs (72 atoms, 24 k-points, spin-polarised): from 3.0 min (4 steps) to 5.0 min (5 steps) on 16 vCPUs (AMD EPYC), summing to 35 min.", "Together these used 19 vCPU-hours.", "Its runs, timed or not, include those on the perfect crystal, but not any shared ones behind its elements' energies and its competing phases."]}}